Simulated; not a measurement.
{"formula": "Ba2CmO4", "space_group": "Pbam", "property": "magnetic ground state among collinear orders", "method": {"name": "r²SCAN", "program": "dft", "known_error": "On compounds of Ce, Yb and the actinides in our tests, it told rightly whether a magnet has a net moment or is an antiferromagnet in 29 of 41, and gave moments to 30 of 43 that have no magnetic order."}, "notes": ["The moments are spins alone, and a site's is that within a sphere whose radius is about 0.4 of its atom's shortest bond.", "A label such as O2 counts that element's sites, in the structure's order.", "The values with spin–orbit coupling rest on a further run, with no atom moved and the spins started along c. All the others leave it out.", "Nearly all the compounds of Cm from which the hull is built are copies of like elements' compounds, so a missing competing phase is likelier than usual.", "A partly filled 5f shell has several states in r²SCAN, and a calculation can end in one that is up to 0.1 eV per atom above the lowest, with another gap and another ranking of the magnetic orders.", "The moments on curium are the spins alone, without the orbital moment, which opposes the spin and is usually as large or larger. The real moments on curium, and their order, may be quite different, or they may vanish.", "r²SCAN puts the filled 5f levels of curium too high and the empty ones too low, so the real gap may be much wider than r²SCAN's, as it was by 1.5 to 2 eV in our tests of three dioxides."], "caution": "Some of these results are doubtful; see the notes after them.", "values": {"magnetic_order": "antiferromagnetic", "kind_of_order_is_decided_in_this_method": true, "net_moment_μB_per_formula_unit": 0.0, "site_moments_μB": {"Cm": [5.53, -5.53], "O2": [0.14, -0.14]}, "with_spin_orbit": {"sizes_of_spin_moments_μB": {"Cm": 5.3}}, "without_it_on_the_same_k_points": {"sizes_of_spin_moments_μB": {"Cm": 5.53}}, "list_of_orders": [{"order": "the ground state's order (spins opposed in all of the Cm–Cm pairs at 3.72 Å, all at 6.24 Å and none at 6.49 Å)", "energy_meV_per_magnetic_atom": -13.4}, {"order": "spins opposed in all of the Cm–Cm pairs at 3.72 Å, half at 6.24 Å and none at 6.49 Å", "energy_meV_per_magnetic_atom": -12.6}, {"order": "spins opposed in all of the Cm–Cm pairs at 3.72 Å, none at 6.24 Å and none at 6.49 Å", "energy_meV_per_magnetic_atom": -11.8}, {"order": "spins opposed in all of the Cm–Cm pairs at 3.72 Å, half at 6.24 Å and all at 6.49 Å", "energy_meV_per_magnetic_atom": -11.6}, {"order": "parallel spins", "energy_meV_per_magnetic_atom": 0}]}, "structure": {"cell": {"a": 6.491, "b": 10.661, "c": 3.711}, "sites": [["Ba", "4g", 0.0654, 0.3247, 0], ["Cm", "2b", 0, 0, 0.5], ["O", "4g", 0.2191, 0.0472, 0], ["O", "4h", 0.1291, 0.8193, 0.5]], "relaxed_in": "r²SCAN", "starting_structure": "a guess, made by putting other elements into another crystal's structure, with its cell estimated from like compounds, by learned potentials and a fit to DFT's volumes"}, "ground_state": {"method": "r²SCAN", "program": "dft", "energy_above_hull_meV_per_atom": 20}, "notes_on_the_results": {"notes": ["By their coarse meshes of k-points, the list's energies can be several meV off.", "Spins are opposed in all of the Cm–Cm pairs at 3.71 Å.", "This is the lowest state found from eight collinear starts. The list's distances and energies, per Cm, are from rougher runs with fewer k-points, on the structure relaxed from parallel spins. With the two compared states relaxed and with the full k-points, this state lies 13.5 meV per Cm below parallel spins. The list leaves out further states, from +2.8 up."]}}